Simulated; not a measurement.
{"formula": "Ba2Au2Sb", "space_group": "C2/m", "property": "orbital make-up of the electronic states", "method": {"name": "r²SCAN+rVV10, with Löwdin's projections of the states", "program": "our DFT code", "known_error": "In our tests on 61 crystals, our DFT code and VASP agreed within 0.05 eV on a centre and 1 point on a share nine times in ten, but another choice of orbitals often changes a share by 10 to 60% of itself, and typically moves a centre by 0.1 eV, or by 0.3 for an early metal's d and 0.7 for a metal's p."}, "notes": ["Our DFT code projects the states on free atoms' orbitals, made orthogonal by Löwdin's method, and our own script averages over energy, so counts and shares are approximate.", "A shell's centre is the mean energy of the middle 80% of its filled states, over all its element's atoms, and its marks are the means around their 10% and 90% points. Its count includes its share of the bonds, so a formally empty shell has one too.", "Energies are from the Fermi level, and states are counted down to −12 eV, or −17 for Ba 5p, Sb 5s and Sb 5p. A shell may have gaps between its marks, so its centre is a mean and needn't be a level. Weight in a distant band can pull a mark far out, and the centre too.", "Densities of states are of both spins, and are converged to about 5%, except beside narrow peaks and in dips. Those at the Fermi level are averaged over about 0.1 eV, so beside a steep edge they take in its tail.", "The rest of the states lies in shells that aren't named, such as most elements' outer s, or in no orbital, as between the atoms. Most metals' empty p shells aren't projected on, so their neighbours' counts and shares take in part of that weight.", "The empty d shell of Ba is projected on for the shares, and not for the counts.", "The d shell of Ba is wide enough to take in part of the neighbours' states, so its weight at the Fermi level can be too high.", "These states are calculated without spin–orbit coupling, which would split Au 5d, Ba 5p and Sb 5p."], "structure": {"cell": {"a": 12.198, "b": 4.697, "c": 12.803, "beta": 118.35}, "sites": [["Ba", "4i", 0.0931, 0, 0.3979], ["Ba", "4i", 0.3093, 0, 0.8657], ["Au", "4i", 0.0375, 0, 0.914], ["Au", "4i", 0.3728, 0, 0.3928], ["Sb", "4i", 0.4259, 0, 0.1822]], "relaxed_in": "r²SCAN+rVV10", "starting_structure": "a calculated one from the Alexandria database"}, "values": {"filled_shells": {"Ba 5p": {"electrons_per_atom": 6.0, "centre_eV": -13.89, "lower_mark_eV": -14.3, "upper_mark_eV": -13.5}, "Au 5d": {"electrons_per_atom": 9.8, "centre_eV": -4.32, "lower_mark_eV": -5.1, "upper_mark_eV": -3.5}, "Sb 5s": {"electrons_per_atom": 1.8, "centre_eV": -9.07, "lower_mark_eV": -10.0, "upper_mark_eV": -4.6}, "Sb 5p": {"electrons_per_atom": 4.5, "centre_eV": -2.18, "lower_mark_eV": -5.1, "upper_mark_eV": -0.6}}, "states_at_the_fermi_level_per_eV_per_atom": 0.39, "mean_states_per_eV_per_atom_in_ranges_from_the_fermi_level": {"−1.5 to 0 eV": 0.54, "−0.3 to 0 eV": 0.34, "0 to 0.3 eV": 0.31, "0 to 1.5 eV": 0.56}, "shares_at_the_fermi_level_percent": {"Ba 5d": 41, "Sb 5p": 24, "Au 5d": 5, "Sb 5s": 1, "the rest": 29}, "states_at_the_fermi_level_per_eV_per_atom_of_its_element": {"Ba 5d": 0.39, "Au 5d": 0.047, "Sb 5s": 0.022, "Sb 5p": 0.47}}, "ground_state": {"method": "r²SCAN+rVV10", "program": "our DFT code", "energy_above_hull_meV_per_atom": 108, "magnetic_order": "none"}, "notes_on_the_results": {"notes": ["Within 1.5 eV of the Fermi level the density of states, per eV and atom and averaged over about 0.1 eV, is highest (1.18) at −1.20 eV. It stays above half of that from −1.63 to −0.98 eV, which reaches beyond those 1.5 eV. Within 1.5 eV of the Fermi level it is lowest (0.26) at −0.30 eV."]}, "run_times": {"this_property": ["Our DFT code, r²SCAN+rVV10 single point with density of states, 2 runs (10 atoms, 8×8×8 k-mesh, 15×15×15 k-mesh for the density of states): 4.9 to 5.5 min each on 16 vCPUs (Intel Xeon).", "Of these, the runs added for the analysis of the shells (methods run: r²SCAN+rVV10) used 89 vCPU-minutes.", "Of these, the runs added for the analysis of the Fermi level (methods run: r²SCAN+rVV10) used 78 vCPU-minutes.", "A calculation may also rest on runs that weren't added for it."]}}